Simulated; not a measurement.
{"formula": "K5AmO5", "space_group": "C2/m", "property": "band gap", "method": {"name": "HSE06, without phonons or spin–orbit coupling", "program": "our DFT code", "known_error": "We have no test on such magnets, and in our tests on four magnetic dioxides of actinides HSE06 missed the measured gap by 0.3 eV on average."}, "notes": ["Whether the gap is direct is judged in the zone of the magnetic cell, which is twice as large as the crystal's primitive cell and folds its bands.", "With americium this gap may depend on the code: in our one test, of its diiodide, VASP's was 0.4 eV narrower than our DFT code's.", "Spin–orbit coupling, which is left out, splits a partly filled f shell, and may change this gap markedly.", "The remaining notes are on the crystal's structure and ground state.", "Nearly all the compounds of Am from which the hull is built are copies of like elements' compounds, so a missing competing phase is likelier than usual.", "A partly filled 5f shell has several states in r²SCAN, and a calculation can end in one that is up to 0.1 eV per atom above the lowest, with another gap and another ranking of the magnetic orders. In our tests against measurement, r²SCAN bound trivalent americium too weakly, by about 0.8 eV for each Am atom, and tetravalent by 0.4. So it can make americium divalent where it really isn't.", "r²SCAN puts the filled 5f levels of americium too high and the empty ones too low, so the real gap may be much wider than r²SCAN's, as it was by 1.5 to 2 eV in our tests of three dioxides.", "r²SCAN can choose the wrong magnetic order, or give one to a crystal that really has none."], "caution": "The crystal's structure or ground state is in some doubt; see the notes after the results.", "structure": {"cell": {"a": 12.193, "b": 4.999, "c": 7.247, "beta": 109.66}, "sites": [["K", "2a", 0, 0, 0], ["K", "4i", 0.3049, 0, 0.1903], ["K", "4i", 0.3272, 0, 0.6569], ["Am", "2c", 0, 0, 0.5], ["O", "2d", 0, 0.5, 0.5], ["O", "4i", 0.1261, 0, 0.3654], ["O", "4i", 0.1326, 0, 0.7793]], "relaxed_in": "r²SCAN", "starting_structure": "a guess, made by putting other elements into a known structure and scaling its cell"}, "values": {"band_gap_eV": 2.63, "gap_type": "indirect, but nearly direct", "least_direct_gap_eV": 2.64, "band_gap_with_spin_orbit_eV": null}, "ground_state": {"method": "r²SCAN", "program": "our DFT code", "energy_above_hull_meV_per_atom": 13, "band_gap_eV": 0.81, "band_gap_with_spin_orbit_eV": 0.83, "magnetic_order": "antiferromagnetic"}, "notes_on_the_results": {"notes": ["HSE06 with spin–orbit coupling isn't set up here for magnets. The change that the coupling makes in r²SCAN would leave a gap of 2.65 eV, but what it does to this partly filled shell there needn't hold in HSE06.", "The remaining notes are on the crystal's structure and ground state.", "The ground state's moments on americium are the spins alone, without the orbital moments that spin–orbit coupling brings. The real moments on americium, and their order, may be quite different, or they may vanish."]}, "run_times": {"this_property": ["Our DFT code, HSE06 single point with band energies (22 atoms, 24 k-points, bands at 4 k-points, spin-polarised): 20 min on 16 vCPUs (Intel Xeon).", "Our DFT code, PBEsol+U single point, 2 runs (22 atoms, 8 k-points, spin-polarised): 29 to 44 s each on 4 vCPUs (Intel Xeon).", "Our DFT code, PBEsol+U search for the lowest filling of the orbitals (22 atoms, 8 k-points, spin-polarised, light settings): 2.4 min on 4 vCPUs (Intel Xeon).", "Our DFT code, HSE06 single point (22 atoms, 24 k-points, spin-polarised): 12 min on 16 vCPUs (Intel Xeon).", "Together these used 8.8 vCPU-hours."]}}